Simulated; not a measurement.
{"formula": "BaHgF6", "space_group": "R-3m", "property": "orbital make-up of the electronic states", "method": {"name": "r²SCAN, with Löwdin's projections of the states", "program": "our DFT code", "known_error": "In our tests on 61 crystals, our DFT code and VASP agreed within 0.05 eV on a centre and 1 point on a share nine times in ten, but another choice of orbitals often changes a share by 10 to 60% of itself, and typically moves a centre by 0.1 eV, or by 0.3 for an early metal's d and 0.7 for a metal's p."}, "notes": ["Our DFT code projects the states on free atoms' orbitals, made orthogonal by Löwdin's method, and our own script averages over energy, so counts and shares are approximate.", "A shell's centre is the mean energy of the middle 80% of its filled states, over all its element's atoms, and its marks are the means around their 10% and 90% points. Its count includes its share of the bonds, so a formally empty shell has one too.", "What a shell has below the lowest energy that is counted, as in the 2s bands of N, O and F, is left out, so its count can be short.", "Energies are from the valence-band top, and states are counted down to −12 eV, or −17 for Ba 5p and Hg 5d. A shell may have gaps between its marks, so its centre is a mean and needn't be a level. Weight in a distant band can pull a mark far out, and the centre too.", "The shares of the highest filled and the lowest empty state are means over any states that are degenerate with them. Those within 0.3 eV can differ, since a flatter band nearby can outweigh that state.", "The rest of the states lies in shells that aren't named, such as most elements' outer s, or in no orbital, as between the atoms. Most metals' empty p shells aren't projected on, so their neighbours' counts and shares take in part of that weight.", "The empty d shell of Ba is projected on for the shares, and not for the counts.", "The d shell of Ba is wide enough to take in part of the neighbours' states, so its weight in the filled states can be too high.", "These states are calculated without spin–orbit coupling, which would split Ba 5p and Hg 5d.", "The remaining notes are on the crystal's structure and ground state.", "The gap of a halide in r²SCAN is typically 25 to 35% too narrow, by our tests.", "r²SCAN can choose the wrong magnetic order, or give one to a crystal that really has none."], "structure": {"cell": {"a": 7.605, "c": 7.449}, "sites": [["Ba", "3a", 0, 0, 0], ["Hg", "3b", 0, 0, 0.5], ["F", "18h", 0.1196, 0.8804, 0.6817]], "relaxed_in": "r²SCAN", "starting_structure": "a calculated one from the Alexandria database"}, "values": {"filled_shells": {"Ba 5p": {"electrons_per_atom": 6.0, "centre_eV": -8.85, "lower_mark_eV": -9.0, "upper_mark_eV": -7.8}, "Hg 5d": {"electrons_per_atom": 9.3, "centre_eV": -5.5, "lower_mark_eV": -6.6, "upper_mark_eV": -1.7}, "F 2p": {"electrons_per_atom": 5.6, "centre_eV": -1.82, "lower_mark_eV": -4.4, "upper_mark_eV": -0.7}}, "shares_within_0.3_eV_of_the_valence_band_top_percent": {"F 2p": 70, "Hg 5d": 27, "Ba 5d": 1, "the rest": 2}, "shares_within_0.3_eV_of_the_conduction_band_bottom_percent": {"F 2p": 69, "Hg 5d": 28, "Ba 5d": 1, "the rest": 2}, "shares_of_the_highest_filled_state_percent": {"F 2p": 72, "Hg 5d": 27, "the rest": 2}, "shares_of_the_lowest_empty_state_percent": {"F 2p": 68, "Hg 5d": 28, "Ba 5d": 1, "the rest": 3}}, "ground_state": {"method": "r²SCAN", "program": "our DFT code", "energy_above_hull_meV_per_atom": 0, "magnetic_order": "antiferromagnetic"}, "notes_on_the_results": {"notes": ["The highest energy at which Ba 5p holds most of the states is −8.70 eV, and the next band begins 1.80 eV above that."]}, "run_times": {"this_property": ["Our DFT code, r²SCAN single point with density of states, 2 runs (32 atoms, 4×4×4 k-mesh, 9×9×9 k-mesh for the density of states, spin-polarised): 81 s to 1.9 min each on 16 vCPUs (Intel Xeon).", "Of these, the runs added for the analysis of the shells (methods run: r²SCAN) used 22 vCPU-minutes.", "Of these, the runs added for the analysis of the band edges (methods run: r²SCAN) used 31 vCPU-minutes.", "A calculation may also rest on runs that weren't added for it."]}}